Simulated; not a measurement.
{"formula": "MnFe4Ir15", "space_group": "P4/mmm", "property": "orbital make-up of the electronic states", "method": {"name": "r²SCAN, with Löwdin's projections of the states", "program": "our DFT code", "known_error": "In our tests on 61 crystals, our DFT code and VASP agreed within 0.05 eV on a centre and 1 point on a share nine times in ten, but another choice of orbitals often changes a share by 10 to 60% of itself, and typically moves a centre by 0.1 eV, or by 0.3 for an early metal's d and 0.7 for a metal's p."}, "notes": ["Our DFT code projects the states on free atoms' orbitals, made orthogonal by Löwdin's method, and our own script averages over energy, so counts and shares are approximate.", "A shell's centre is the mean energy of the middle 80% of its filled states, over all its element's atoms, and its marks are the means around their 10% and 90% points. Its count includes its share of the bonds, so a formally empty shell has one too.", "Energies are from the Fermi level, and states are counted down to −12 eV. A shell may have gaps between its marks, so its centre is a mean and needn't be a level. Weight in a distant band can pull a mark far out, and the centre too.", "Densities of states are of both spins, and are converged to about 5%, except beside narrow peaks and in dips. Those at the Fermi level are averaged over about 0.1 eV, so beside a steep edge they take in its tail.", "The rest of the states lies in shells that aren't named, such as most elements' outer s, or in no orbital, as between the atoms. Most metals' empty p shells aren't projected on, so their neighbours' counts and shares take in part of that weight.", "These states are calculated without spin–orbit coupling, which would split Ir 5d.", "The remaining notes are on the crystal's structure and ground state.", "r²SCAN puts the magnetic metals Cr, Fe and Co too low in energy beside many of their compounds, so one that has been made can seem unstable, most of all where that element is among its competing phases.", "r²SCAN can give a metal moments that are too large, or that the real one lacks, and can choose the wrong order."], "structure": {"cell": {"a": 3.807, "c": 19.062}, "sites": [["Mn", "1a", 0, 0, 0], ["Fe", "2g", 0, 0, 0.2003], ["Fe", "2g", 0, 0, 0.4], ["Ir", "1c", 0.5, 0.5, 0], ["Ir", "2e", 0, 0.5, 0.5], ["Ir", "2h", 0.5, 0.5, 0.2004], ["Ir", "2h", 0.5, 0.5, 0.4], ["Ir", "4i", 0, 0.5, 0.1004], ["Ir", "4i", 0, 0.5, 0.3001]], "relaxed_in": "r²SCAN", "starting_structure": "a calculated one from the Alexandria database"}, "values": {"filled_shells": {"Mn 3d": {"electrons_per_atom": 5.6, "centre_eV": -2.87, "lower_mark_eV": -5.5, "upper_mark_eV": -0.8}, "Fe 3d": {"electrons_per_atom": 6.5, "centre_eV": -3.57, "lower_mark_eV": -5.9, "upper_mark_eV": -1.0}, "Ir 5d": {"electrons_per_atom": 7.9, "centre_eV": -3.51, "lower_mark_eV": -6.3, "upper_mark_eV": -0.7}}, "states_at_the_fermi_level_per_eV_per_atom": 0.78, "mean_states_per_eV_per_atom_in_ranges_from_the_fermi_level": {"−1.5 to 0 eV": 1.13, "−0.3 to 0 eV": 0.98, "0 to 0.3 eV": 0.78, "0 to 1.5 eV": 0.87}, "shares_at_the_fermi_level_percent": {"Ir 5d": 75, "Fe 3d": 11, "Mn 3d": 3, "the rest": 10}, "states_at_the_fermi_level_per_eV_per_atom_of_its_element": {"Mn 3d": 0.46, "Fe 3d": 0.45, "Ir 5d": 0.79}}, "ground_state": {"method": "r²SCAN", "program": "our DFT code", "energy_above_hull_meV_per_atom": 26, "magnetic_order": "antiferromagnetic"}, "notes_on_the_results": {"notes": ["Within 1.5 eV of the Fermi level the density of states, per eV and atom and averaged over about 0.1 eV, is highest (1.47) at +1.45 eV. Within 1.5 eV of the Fermi level it is lowest (0.60) at +0.80 eV."]}, "run_times": {"this_property": ["Our DFT code, r²SCAN single point with density of states (40 atoms, 135 k-points, 612-point k-mesh for the density of states, spin-polarised): 4.2 min on 16 vCPUs (AMD EPYC)."]}}